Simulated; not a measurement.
{"formula": "BaIr2Cu", "space_group": "R3m", "property": "orbital make-up of the electronic states", "method": {"name": "r²SCAN, with Löwdin's projections of the states", "program": "our DFT code", "known_error": "In our tests on 61 crystals, our DFT code and VASP agreed within 0.05 eV on a centre and 1 point on a share nine times in ten, but another choice of orbitals often changes a share by 10 to 60% of itself, and typically moves a centre by 0.1 eV, or by 0.3 for an early metal's d and 0.7 for a metal's p."}, "notes": ["Our DFT code projects the states on free atoms' orbitals, made orthogonal by Löwdin's method, and our own script averages over energy, so counts and shares are approximate.", "A shell's centre is the mean energy of the middle 80% of its filled states, over all its element's atoms, and its marks are the means around their 10% and 90% points. Its count includes its share of the bonds, so a formally empty shell has one too.", "Energies are from the Fermi level, and states are counted down to −12 eV, or −17 for Ba 5p. A shell may have gaps between its marks, so its centre is a mean and needn't be a level. Weight in a distant band can pull a mark far out, and the centre too.", "Densities of states are of both spins, and are converged to about 5%, except beside narrow peaks and in dips. Those at the Fermi level are averaged over about 0.1 eV, so beside a steep edge they take in its tail.", "The rest of the states lies in shells that aren't named, such as most elements' outer s, or in no orbital, as between the atoms. Most metals' empty p shells aren't projected on, so their neighbours' counts and shares take in part of that weight.", "The empty d shell of Ba is projected on for the shares, and not for the counts.", "The d shell of Ba is wide enough to take in part of the neighbours' states, so its weight at the Fermi level can be too high.", "These states are calculated without spin–orbit coupling, which would split Ba 5p and Ir 5d.", "The remaining notes are on the crystal's structure and ground state.", "The magnetic orders were compared without spin–orbit coupling, which is strong on Ir, and can change which is lowest.", "r²SCAN can give a metal moments that are too large, or that the real one lacks, and can choose the wrong order."], "caution": "The crystal's structure or ground state is in some doubt; see the notes after the results.", "structure": {"cell": {"a": 4.368, "c": 16.655}, "sites": [["Ba", "3a", 0, 0, 0], ["Ir", "3a", 0, 0, 0.1844], ["Ir", "3a", 0, 0, 0.5105], ["Cu", "3a", 0, 0, 0.8178]], "relaxed_in": "r²SCAN", "starting_structure": "a calculated one from the Alexandria database"}, "values": {"filled_shells": {"Ba 5p": {"electrons_per_atom": 6.0, "centre_eV": -13.67, "lower_mark_eV": -13.9, "upper_mark_eV": -13.4}, "Ir 5d": {"electrons_per_atom": 8.1, "centre_eV": -3.03, "lower_mark_eV": -5.5, "upper_mark_eV": -0.9}, "Cu 3d": {"electrons_per_atom": 9.7, "centre_eV": -2.98, "lower_mark_eV": -4.5, "upper_mark_eV": -1.8}}, "states_at_the_fermi_level_per_eV_per_atom": 0.49, "mean_states_per_eV_per_atom_in_ranges_from_the_fermi_level": {"−1.5 to 0 eV": 0.69, "−0.3 to 0 eV": 0.39, "0 to 0.3 eV": 0.58, "0 to 1.5 eV": 0.58}, "shares_at_the_fermi_level_percent": {"Ir 5d": 72, "Cu 3d": 8, "Ba 5d": 6, "the rest": 13}, "states_at_the_fermi_level_per_eV_per_atom_of_its_element": {"Ba 5d": 0.13, "Ir 5d": 0.71, "Cu 3d": 0.16}}, "ground_state": {"method": "r²SCAN", "program": "our DFT code", "energy_above_hull_meV_per_atom": 44, "magnetic_order": "ferromagnetic", "kind_of_order_is_decided_in_this_method": false}, "notes_on_the_results": {"notes": ["Within 1.5 eV of the Fermi level the density of states, per eV and atom and averaged over about 0.1 eV, is highest (1.20) at the lower end of that range. Within 1.5 eV of the Fermi level it is lowest (0.35) at −0.20 eV.", "The remaining notes are on the crystal's structure and ground state.", "The magnetic order is undecided, since the lowest states are too close to rank with confidence."]}, "run_times": {"this_property": ["Our DFT code, r²SCAN single point with density of states, 2 runs (4 atoms, 10×10×10 k-mesh, 18×18×18 k-mesh for the density of states, spin-polarised): 74 to 75 s each on 16 vCPUs (AMD EPYC).", "Of these, the runs added for the analysis of the shells (methods run: r²SCAN) used 20 vCPU-minutes.", "Of these, the runs added for the analysis of the Fermi level (methods run: r²SCAN) used 20 vCPU-minutes.", "A calculation may also rest on runs that weren't added for it."]}}